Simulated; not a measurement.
{"formula": "LiAlSi2O6", "space_group": "C2/c", "property": "the elastic constants, and the bulk, shear and Young's moduli", "method": {"name": "small strains, starting from the crystal as relaxed in revPBE+D3", "program": "our DFT code", "run_in": "revPBE+D3", "as_run": ["Our DFT code strained the relaxed crystal, in revPBE+D3."], "in_general": "The cell is strained slightly along each independent direction, its atoms are relaxed, and the elastic constants are read from the stresses, in the ground state's own method and magnetic order. The moduli are Hill's means for a dense polycrystal at 0 K. They say how a perfect crystal gives at first, and nothing of when it yields or breaks. Our DFT code, VASP or ABINIT gives the forces and stresses, and our own scripts fit the constants to them. Outside our DFT code they also relax the atoms, and they correct VASP's stress for its cutoff."}, "notes": ["Our DFT code strained the relaxed crystal, in revPBE+D3."], "structure": {"cell": {"a": 9.515, "b": 8.38, "c": 5.234, "beta": 110.25}, "sites": [["Li", "4e", 0, 0.2244, 0.25], ["Al", "4e", 0, 0.5923, 0.25], ["Si", "8f", 0.2066, 0.0943, 0.7423], ["O", "8f", 0.1084, 0.4151, 0.1428], ["O", "8f", 0.1367, 0.2697, 0.7003], ["O", "8f", 0.1422, 0.0165, 0.4354]], "relaxed_in": "revPBE+D3", "starting_structure": "a measured one from the Crystallography Open Database"}, "values": {"bulk_modulus_in_GPa": 139, "shear_modulus_in_GPa": 81, "Young's_modulus_in_GPa": 204}, "notes_on_the_results": {"notes": ["Elastic constants in GPa (atoms relaxed under strains of about 1%, x along a and y in the plane of a and b): C₁₁ = 221, C₁₂ = 89.8, C₁₃ = 101, C₂₂ = 217, C₂₃ = 86.7, C₃₃ = 268, C₄₄ = 97.0, C₅₅ = 98.1, C₆₆ = 80.2, C₁₅ = 33.1, C₂₅ = 1.2, C₃₅ = −13.0, C₄₆ = 0.3.", "A polycrystal, by Hill's mean: bulk modulus 139 GPa, shear modulus 81.0 GPa, Young's modulus 204 GPa, Poisson's ratio 0.26."]}, "run_times": {"this_calculation": ["Our DFT code, revPBE+D3 relaxation in a fixed cell for the elastic constants, 9 runs (20 atoms, 96 k-points): from 7 s (3 steps) to 63 s (8 steps) on 16 vCPUs, summing to 4.2 min."]}}